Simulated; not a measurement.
{"formula": "CaAu4Zn9", "space_group": "I4/mcm", "property": "orbital make-up of the electronic states", "method": {"name": "r²SCAN, with Löwdin's projections of the states", "program": "our DFT code", "known_error": "In our tests on 61 crystals, our DFT code and VASP agreed within 0.05 eV on a centre and 1 point on a share nine times in ten, but another choice of orbitals often changes a share by 10 to 60% of itself, and typically moves a centre by 0.1 eV, or by 0.3 for an early metal's d and 0.7 for a metal's p."}, "notes": ["Our DFT code projects the states on free atoms' orbitals, made orthogonal by Löwdin's method, and our own script averages over energy, so counts and shares are approximate.", "A shell's centre is the mean energy of the middle 80% of its filled states, over all its element's atoms, and its marks are the means around their 10% and 90% points. Its count includes its share of the bonds, so a formally empty shell has one too.", "In our tests against measurement (in arXiv:1505.05245 and arXiv:2007.11150), r²SCAN put the d states of Zn and Cd 1.6 to 3.2 eV too high.", "Energies are from the Fermi level, and states are counted down to −12 eV, or −17 for Zn 3d. A shell may have gaps between its marks, so its centre is a mean and needn't be a level. Weight in a distant band can pull a mark far out, and the centre too.", "Densities of states are of both spins, and are converged to about 5%, except beside narrow peaks and in dips. Those at the Fermi level are averaged over about 0.1 eV, so beside a steep edge they take in its tail.", "The empty d shell of Ca is projected on for the shares, and not for the counts.", "The d shell of Ca is wide enough to take in part of the neighbours' states, so its weight at the Fermi level can be too high.", "These states are calculated without spin–orbit coupling, which would split Au 5d."], "caution": "Some of these results are doubtful; see the notes after them.", "values": {"filled_shells": {"Au 5d": {"electrons_per_atom": 9.8, "centre_eV": -5.09, "lower_mark_eV": -7.1, "upper_mark_eV": -3.9}, "Zn 3d": {"electrons_per_atom": 10.0, "centre_eV": -7.65, "lower_mark_eV": -8.3, "upper_mark_eV": -6.8}}, "states_at_the_fermi_level_per_eV_per_atom": 0.33, "mean_states_per_eV_per_atom_in_ranges_from_the_fermi_level": {"−1.5 to 0 eV": 0.32, "−0.3 to 0 eV": 0.35, "0 to 0.3 eV": 0.33, "0 to 1.5 eV": 0.21}, "shares_at_the_fermi_level_percent": {"Ca 3d": 11, "Au 5d": 5, "Zn 3d": 1, "the rest": 82}, "states_at_the_fermi_level_per_eV_per_atom_of_its_element": {"Ca 3d": 0.52, "Au 5d": 0.062, "Zn 3d": 0.006}}, "structure": {"cell": {"a": 8.627, "c": 12.642}, "sites": [["Ca", "4a", 0, 0, 0.25], ["Au", "16l", 0.1779, 0.6779, 0.1234], ["Zn", "4d", 0, 0.5, 0], ["Zn", "16k", 0.0653, 0.1986, 0], ["Zn", "16l", 0.1193, 0.6193, 0.3198]], "relaxed_in": "r²SCAN", "starting_structure": "a guess, made by putting other elements into another crystal's structure, and relaxing or resizing it with learned potentials"}, "ground_state": {"method": "r²SCAN", "program": "our DFT code", "energy_above_hull_meV_per_atom": 0, "magnetic_order": "none"}, "notes_on_the_results": {"notes": ["Within 1.5 eV of the Fermi level the density of states, per eV and atom and averaged over about 0.1 eV, is highest (0.35) at −0.10 eV. Within 1.5 eV of the Fermi level it is lowest (0.091) at +1.05 eV.", "The rest of the states lies in shells that aren't named, such as most elements' outer s, or in no orbital, as between the atoms. At the Fermi level it is so large that the named shells are a poor description. Most metals' empty p shells aren't projected on, so their neighbours' counts and shares take in part of that weight."]}, "run_times": {"this_property": ["Our DFT code, r²SCAN single point with density of states, 2 runs (28 atoms, 6×6×6 k-mesh, 11×11×11 k-mesh for the density of states): 2.2 to 2.8 min each on 16 vCPUs (Intel Xeon).", "Of these, the runs added for the analysis of the shells (methods run: r²SCAN) used 45 vCPU-minutes.", "Of these, the runs added for the analysis of the Fermi level (methods run: r²SCAN) used 35 vCPU-minutes.", "A calculation may also rest on runs that weren't added for it."]}}